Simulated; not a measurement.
{"formula": "Zr2IrAl3", "space_group": "R-3m", "property": "Mössbauer parameters", "of": {"nucleus": "193Ir"}, "method": {"name": "r²SCAN", "program": "dft", "known_error": "These runs use's own PAW data, which differ from the ground state's."}, "notes": ["Spin–orbit coupling is left out, which can move the gradients at and beside Ir. In our tests it moved some heavy elements' by next to nothing, and Bi's in Bi₂Se₃ by over half."], "structure": {"cell": {"a": 5.277, "c": 12.694}, "sites": [["Zr", "6c", 0, 0, 0.371], ["Ir", "3a", 0, 0, 0], ["Al", "9d", 0.5, 0, 0.5]], "relaxed_in": "r²SCAN", "starting_structure": "a calculated one from the Alexandria database"}, "values": {"sites": {"Ir": {"isomer_shift_mm_per_s": 0.62, "quadrupole_splitting_mm_per_s": 2.13, "Vzz_1e21_V_per_m2": 13.8, "asymmetry": 0, "Vzz_axis": "along c"}}}, "ground_state": {"method": "r²SCAN", "program": "dft", "energy_above_hull_meV_per_atom": 20, "magnetic_order": "none"}, "notes_on_the_results": {"notes": ["The parameters are for atoms at rest. Velocities are for the γ ray of 73 keV. The splitting has the sign of eQVzz, for the ground level's tabulated quadrupole moment Q of +751 mb (Stone, IAEA, INDC(NDS)-0833, 2021).", "By Löwdin's projections in the DFT code, Ir's d orbitals hold 8.07 electrons, and dxy + dx²−y² − (dxz + dyz)/2 − dz² is −0.08, with z along the axis of Vzz. These counts move charge from anions to cations, so they compare only between sites with like neighbours, and to about 0.03 electron. A positive imbalance makes Vzz more positive, but uneven p orbitals, which aren't counted, often outweigh it.", "The isomer shift is against Ir metal, from the density at the nucleus by a straight line that is fitted to the measured shifts of 7 sites. So few sites make the known error itself unsure, and five of them are complex ions, which we calculated in salts of our own choice.", "The remaining notes are on the crystal's structure and ground state.", "Another structure of this formula, one from Alexandria in space group P6_3/mmc, lies 10 meV per atom below the crystal."]}, "run_times": {"this_property": ["r²SCAN single point with electric field gradients (6 atoms, 16×16×16 k-mesh): 31 s on 4 vCPUs (Intel Xeon).", "r²SCAN single point with electric field gradients on a coarser k-mesh as a check (6 atoms, 12×12×12 k-mesh): 30 s on 4 vCPUs (Intel Xeon).", "r²SCAN single point (6 atoms, 1,024 k-points): 7 s on 4 vCPUs (AMD EPYC).", "Together these used 4.5 vCPU-minutes."]}}